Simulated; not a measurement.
{"formula": "SnO2", "space_group": "P4_2/mnm", "property": "point defect", "of": {"defect": "Nb on Sn's site"}, "method": {"name": "r²SCAN supercell at one k-point, searched from several starting structures in PBEsol, relaxed in VASP, given its energies by single points in our DFT code, corrected for its size, and set against HSE06's band edges, with VASP's changes of energy in a larger supercell of 144 atoms", "program": "VASP 6.6.1 for the supercells' structures, with our DFT code for their energies, our DFT code for the band edges and the permittivity, and pydefect 0.10.1 for the correction", "known_error": "Twenty donors' levels were 0.15 eV from measured ones on average, but the seven deeper than 0.1 eV were 0.4 off and the worst 1.4; formation energies were 0.5 eV off for Schottky and Frenkel pairs, nearly all in halides, and a like calculation of neutral oxygen vacancies was 0.8 eV off; those tests had no larger supercell. All those tests but the oxygen vacancies' had VASP's energies for the supercells, and not our DFT code's. The cells weren't relaxed again in our DFT code, which would usually change the energies only slightly."}, "notes": ["Charges from +1 to −1 were calculated, in a supercell of 72 atoms whose images lie 9.5 Å apart. There, at one mean-value k-point, away from Γ, VASP relaxed eight defect structures with PBEsol, and then, with r²SCAN, the best at each charge that the defect held. A relaxation stops, often at its first step in the second functional, once it is predicted to gain under 4 meV more in the first or 8 meV in the second, and that gain is counted. One that runs out of steps may have up to 50 meV left. The size correction (after Kumagai and Oba) uses a static permittivity of 9.6 to 11.9 by axis.", "Where Nb has a partly filled d or f shell, its levels are less sure, since r²SCAN misplaces such a shell.", "The remaining notes are on the crystal's structure and ground state.", "The gap of an oxide of Zn, Cd, In or tetravalent Sn in r²SCAN is often half the real one."], "caution": "Some of these results are doubtful; see the notes after them.", "structure": {"cell": {"a": 4.76, "c": 3.201}, "sites": [["Sn", "2a", 0, 0, 0], ["O", "4f", 0.3059, 0.3059, 0]], "relaxed_in": "r²SCAN", "starting_structure": "a measured one from the Crystallography Open Database"}, "values": {"host_band_gap_eV": 2.84, "stable_charges": [1, 0], "further_charges_may_be_stable": true, "transition_levels": [{"charges": "+1/0", "above_valence_band_eV": 2.75, "below_conduction_band_eV": 0.09, "kind": "electron localised at the defect"}], "formation_energy_with_fermi_level_at_valence_band_top_eV": {"+1": -2.6, "0": 0.15}, "formation_energy_with_fermi_level_in_mid_gap_eV": -1.18, "growth_for_these_energies": {"favours_the_defect": "most", "chemical_potentials_from_elements_at_0_K_eV": {"Nb": -3.74, "Sn": -0.51}, "in_equilibrium_with": ["solid SnNb₂O₆ from the Materials Project"]}, "unpaired_electrons": {"+1": 0, "0": 1}}, "ground_state": {"method": "r²SCAN", "program": "our DFT code", "energy_above_hull_meV_per_atom": 0, "magnetic_order": "none"}, "notes_on_the_results": {"notes": ["Aligned by the mean electrostatic potential, HSE06's valence-band top lies 0.90 eV below r²SCAN's, and its conduction-band bottom 0.15 eV above r²SCAN's, whose gap is 1.80 eV with the supercell's settings. These values leave out spin–orbit coupling, which hardly changes the ground state's gap. Unless it is said below, a deep level stays put while those edges move, so its depth changes by that edge's shift.", "The formation energies and levels are from single points in our DFT code with r²SCAN, at the same k-point, on the structures that VASP relaxed: the perfect cell's and the defect's at charges of +1 and 0, and also as the trapped electron distorts it. The elements' energies are our DFT code's too, as the chemical potentials are. The structures, the spins, the orbitals that decide which states count and the changes in the larger supercell are VASP's. So are r²SCAN's own gap and band edges above.", "With r²SCAN, VASP also relaxed the states that are stable or nearly so in a larger supercell, of 144 atoms whose images lie 13.5 Å apart, and corrected them likewise. That changed their energies by +0.03 eV at +1 and −0.03 eV at 0 with the electron trapped. The results include those changes, while the structures and any other state's energy are the first cell's. Counting from the valence-band top, the first cell alone gave (+1/0) at 2.81 eV.", "At the level (+1/0) the electron is localised on a single Nb (one with 6 O neighbours). Its energy is taken from the orbital that it fills, in the distorted cell with that orbital empty, since r²SCAN would spread it out, and moves with the conduction-band bottom from r²SCAN to HSE06. It isn't known whether the defect can turn negative, since no starting structure put a second electron into the first one's distortion.", "At a charge of +1, it has 6 O at 2.02 Å, where Sn had 6 O at 2.06 Å. At a charge of 0 the defect has the localised electron. 81% of its orbital is on one Nb. The Nb's 6 bonds to O, of 2.02 Å, lengthen by between 0.01 and 0.06 Å.", "These further numbers aren't settled. The distortion that traps the electron costs 0.70 eV, so that its light would peak at 2.04 eV.", "O₂ is taken as no richer than at 1000 K and 1 bar, and all else is at 0 K. With the Fermi level less than 2.60 eV above the valence-band top its energy is below zero, so it would form until it had pushed the Fermi level back.", "Only the nearest neighbours are listed, so longer bonds may be left out. HSE06 often makes so wide a gap too narrow, by a few tenths of an eV or, in the widest, by over 2 eV, so levels may lie further from one edge or both than is given, and one just inside the true gap may be missed. The edges' error also passes into the formation energies of charged states, and of those with a shallow or localised carrier."]}, "run_times": {"this_property": ["Our DFT code, r²SCAN single point, 5 runs: from 2 s (6 atoms, 175 k-points) to 51 s (72 atoms, 1 k-point, spin-polarised) on 4 vCPUs, summing to 2.2 min.", "Our DFT code, HSE06 single point (6 atoms, 175 k-points): 9 s on 16 vCPUs (AMD EPYC).", "Our DFT code, r²SCAN single point with band energies, 2 runs (6 atoms, 250 k-points): 5 s (bands at 4 k-points) and 15 s (bands at 22 k-points) on 4 vCPUs.", "Our DFT code, r²SCAN DFPT Γ-point phonons, permittivity and Born charges with their ground state (6 atoms, 192 k-points, further k-points of its own for the field's response): 4 s on one H100 GPU.", "pydefect, finite-size charge corrections, 15 runs: 2 to 4 s each on 4 vCPUs, summing to 37 s.", "Its runs, timed or not, include those on the perfect crystal, and any on an element, but not those behind its hull of competing phases."]}}